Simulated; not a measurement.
{"formula": "C18H18Bi2Br6S4", "space_group": "P-1", "property": "band gap", "method": {"name": "HSE06, without phonons or spin–orbit coupling, but for the values that name the coupling", "program": "dft", "known_error": "In our tests on 56 compounds of Tl, Pb or Bi, HSE06 without spin–orbit coupling missed the measured gap by 0.5 eV on average, and was usually too wide."}, "notes": ["HSE06's band edges were sought on its k-mesh, at points where the ground state's bands lie at or near their edges, and where its own levels pointed to a narrower gap. So a place that symmetry doesn't fix is usually taken from those bands, and is only rough.", "The change that spin–orbit coupling makes to the gap is from HSE06 made self-consistent with it.", "In our tests on 16 gaps under 4 eV, HSE06 with the coupling was 0.2 eV narrower than measured on average, and it can be 1 eV narrower in an ionic crystal.", "Coordinates of k are in the reciprocal axes of the conventional cell."], "structure": {"cell": {"a": 6.908, "b": 9.369, "c": 11.502, "alpha": 90.81, "beta": 95.22, "gamma": 109.85}, "sites": [["Bi", "2i", 0.2014, 0.4535, 0.3925], ["C", "2i", 0.0111, 0.2019, 0.1506], ["C", "2i", 0.0657, 0.2294, 0.0372], ["C", "2i", 0.0952, 0.1104, 0.2201], ["C", "2i", 0.1951, 0.591, 0.888], ["C", "2i", 0.2084, 0.1734, 0.9951], ["C", "2i", 0.2383, 0.0541, 0.1778], ["C", "2i", 0.2433, 0.0235, 0.6507], ["C", "2i", 0.2984, 0.086, 0.0648], ["C", "2i", 0.4402, 0.0262, 0.0202], ["H", "2i", -0.003, 0.2946, 0.981], ["H", "2i", 0.0474, 0.5081, 0.905], ["H", "2i", 0.251, 0.1968, 0.9072], ["H", "2i", 0.2687, 0.1398, 0.6266], ["H", "2i", 0.2806, 0.6536, 0.9679], ["H", "2i", 0.2887, 0.535, 0.8474], ["H", "2i", 0.3013, 0.9834, 0.232], ["H", "2i", 0.3062, 1.0224, 0.7408], ["H", "2i", 0.3162, -0.0313, 0.5928], ["S", "2i", 0.0348, 0.0796, 0.3661], ["S", "2i", 0.1523, 0.7194, 0.7833], ["Br", "2i", 0.0139, 0.3393, 0.619], ["Br", "2i", 0.3914, 0.5876, 0.2058], ["Br", "2i", 0.4718, 0.6849, 0.5541]], "relaxed_in": "r²SCAN+rVV10", "starting_structure": "a measured one from the Crystallography Open Database"}, "values": {"band_gap_eV": 3.01, "gap_type": "indirect", "valence_top_at": "zone-boundary point k = (0.5, −0.5, 0)", "conduction_bottom_at": "near k = (−0.02, 0.33, 0.19)", "least_direct_gap_eV": 3.05, "least_direct_gap_at": "zone-boundary point k = (0.5, −0.5, 0)", "band_gap_with_spin_orbit_eV": 2.2, "least_direct_gap_with_spin_orbit_eV": 2.28}, "ground_state": {"method": "r²SCAN+rVV10", "program": "dft", "energy_above_hull_meV_per_atom": 139, "band_gap_eV": 2.43, "band_gap_with_spin_orbit_eV": 1.77, "magnetic_order": "none"}, "run_times": {"this_property": ["HSE06 single point with band energies, 2 runs (48 atoms): 43 s (8 k-points, bands at 3 k-points) and 56 s (18 k-points, bands at 8 k-points) on 32 vCPUs (AMD EPYC).", "HSE06+SOC single point with band energies (48 atoms, 8 k-points, bands at 3 k-points): 7.0 min on 16 vCPUs (AMD EPYC).", "Together these used 2.8 vCPU-hours."]}}